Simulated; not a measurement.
{"property": "how strain changes a point defect's energies", "host": "B2 RuAl", "formula": "RuAl", "defect": "Ta on a site of Ru", "symbol": "Ta_Ru", "method": "Plane-wave PAW DFT, in a supercell of 128 sites with 6×6×6 k-points, Methfessel–Paxton smearing of 0.2 eV and the defect's own symmetry, at 0 K and without vibrations, dispersion or spin–orbit coupling. It started on that site and was rattled and relaxed, and no other site was searched. PBEsol relaxed the atoms to 0.005 eV/Å without strain, and to 0.01 at each strain of the series. r²SCAN and RPBE each moved the atoms again, without strain. Each method has its own lattice and elastic constants, and its cutoff's middle is 390 eV in PBEsol, 450 eV in r²SCAN and 390 eV in RPBE. Each relaxed cell was searched for lower electronic states of that symmetry. A strained one starts from the unstrained structure and magnetic order, so another form may come lower under strain. Dipoles come from the stress less the perfect supercell's, averaged over the defect's own symmetry.", "known_error": "On about 4×4×4 k-points the main method (PBEsol, or RPBE in Fe, Co and Ni) missed 63 measured volumes of solutes and vacancies in elemental metals by just over 25% of their mean size on average, with every clear sign right, which narrowly fails a mark that was set beforehand. It was worst in iron and for both vacancies that were checked, whose contractions came out about twice the measured ones. No compound was checked. The series' departures from straight lines depend on the k-mesh, and are unsure.", "definitions": "Strain and stress are positive in tension. The conventional cell's a lies along x and its b in the plane of x and y, and tensors are listed as xx, yy, zz, yz, xz and xy. The elastic dipole is minus the formation energy's slope in the strain, with the atoms' chemical potentials fixed. The relaxation volume is that energy's slope in the pressure, where 1 Å³ is 6.24 meV/GPa. It's the crystal's change of volume at a fixed number of sites. An atom's listed neighbours are only its nearest, and may leave out bonds that are over about a tenth longer. Under biaxial strain the crystal is a film on the named plane with a free face, and under uniaxial stress a bar along the named direction with free sides, both by linear elasticity.", "notes": [], "host_crystal": {"space_group": "Pm-3m", "a_b_c_Å": {"PBEsol": [2.976, 2.976, 2.976], "r²SCAN": [2.983, 2.983, 2.983], "RPBE": [3.021, 3.021, 3.021]}, "volume_per_atom_Å3": {"PBEsol": 13.18, "r²SCAN": 13.27, "RPBE": 13.79}, "bulk_modulus_GPa": {"PBEsol": 219, "r²SCAN": 221, "RPBE": 194}, "elastic_constants_in_PBEsol_GPa": {"C11": 337, "C12": 160, "C44": 136}}, "structure_in_PBEsol": {"point_group_within_0.04_Å": "m-3m", "in_words": "One Ta has 8 Al at 2.76 Å and 6 Ru at 2.83 Å, and lies on a site of Ru, which in the perfect crystal has 8 neighbours at a mean 2.58 Å.", "nearest_atoms_Å": ["Ta 0.00 0.00 0.00", "Al 1.59 1.59 1.59", "Al -1.59 1.59 1.59", "Al 1.59 1.59 -1.59", "Al -1.59 1.59 -1.59", "Al -1.59 -1.59 1.59", "Al 1.59 -1.59 1.59", "Al -1.59 -1.59 -1.59", "Al 1.59 -1.59 -1.59", "Ru 0.00 0.00 2.83", "Ru 2.83 0.00 0.00", "Ru -2.83 0.00 0.00", "Ru 0.00 0.00 -2.83", "Ru 0.00 2.83 0.00", "Ru 0.00 -2.83 0.00"]}, "Bader_charges_and_volumes_in_PBEsol": "Ta +0.60 e and 15.5 Å³; the perfect host's Al +1.95 e and 5.3 Å³; the perfect host's Ru -1.95 e and 21.1 Å³", "elastic_dipole_eV": {"PBEsol": [9.4, 9.4, 9.4, 0.0, 0.0, 0.0], "r²SCAN": [9.9, 9.9, 9.9, 0.0, 0.0, 0.0], "RPBE": [8.9, 8.9, 8.9, 0.0, 0.0, 0.0]}, "relaxation_volume_Å3": {"PBEsol": 6.9, "r²SCAN": 7.2, "RPBE": 7.3}, "slopes_of_the_formation_energy": {"meV_per_%_of_biaxial_strain": {"(0 0 1)": {"PBEsol": -99, "r²SCAN": -106, "RPBE": -94}}, "meV_per_%_of_strain_under_uniaxial_stress": {"[1 0 0]": {"PBEsol": -34, "r²SCAN": -36, "RPBE": -32}}}, "agreement_of_the_methods": "Each of the defect's volumes and slopes has 3 methods. Of the 3 that aren't close to zero, they agree on every sign, and their range is a median 11% of the largest size.", "series_in_PBEsol": {"hydrostatic_pressure": {"volume_change_%": [-1.5, 0.0, 1.5], "pressure_GPa": [3.41, 0.0, -3.17], "defect": {"change_in_formation_energy_meV": [143, 0, -140], "mean_distance_from_Ta_to_its_8_nearest_Al_Å": [2.74, 2.757, 2.773]}}, "biaxial_strain_on_(0 0 1)": {"strain_%": [-2.0, -1.0, 0.0, 1.0, 2.0], "stress_GPa": [-7.35, -3.56, 0.0, 3.35, 6.53], "volume_change_per_unit_strain": 1.05, "defect": {"change_in_formation_energy_meV": [189, 97, 0, -101, -202], "mean_distance_from_Ta_to_its_8_nearest_Al_Å": [2.733, 2.745, 2.757, 2.768, 2.78]}}, "uniaxial_stress_along_[1 0 0]": {"strain_%": [-1.0, 0.0, 1.0], "stress_GPa": [-2.4, 0.0, 2.28], "volume_change_per_unit_strain": 0.36, "defect": {"change_in_formation_energy_meV": [32, 0, -35], "mean_distance_from_Ta_to_its_8_nearest_Al_Å": [2.752, 2.757, 2.76]}}}, "run_times": ["PBEsol relaxation, in the DFT code (128 atoms): 39 s on 32 vCPUs (AMD EPYC).", "PBEsol relaxation and search for lower states of the perfect supercell, in the DFT code (128 atoms): 69 s on 32 vCPUs (AMD EPYC).", "PBEsol relaxation and search for lower states, in the DFT code (128 atoms): 459 s on 32 vCPUs (Intel Xeon).", "PBEsol relaxations and searches for lower states under strain of the perfect supercell, in the DFT code, 3 runs (128 atoms): 167 to 805 s each on 32 vCPUs (AMD EPYC).", "PBEsol relaxations and searches for lower states under strain, in the DFT code, 3 runs (128 atoms): 889 to 2,815 s each on 32 vCPUs (AMD EPYC, Intel Xeon).", "r²SCAN relaxation and search for lower states of the perfect supercell, in the DFT code (128 atoms): 114 s on 32 vCPUs (AMD EPYC).", "r²SCAN relaxation and search for lower states, in the DFT code (128 atoms): 1,044 s on 32 vCPUs (AMD EPYC).", "RPBE relaxation and search for lower states of the perfect supercell, in the DFT code (128 atoms): 80 s on 32 vCPUs (AMD EPYC).", "RPBE relaxation and search for lower states, in the DFT code (128 atoms): 445 s on 32 vCPUs (AMD EPYC)."]}